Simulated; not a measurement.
{"material": "amorphous Al₀.₆Ca₀.₄O₁.₃ on GaN", "family": "amorphous insulators on GaN and silicon carbide", "design": {"channel": "GaN", "host": "Al", "guest": "Ca", "share": 0.4, "nitrogen": 0}, "what": "one periodic stack of amorphous Al₀.₆Ca₀.₄O₁.₃ and GaN(0001), with two interfaces", "formula": "Al32Ca21Ga120H18N120O78", "method": "Quenched from the melt with the learned potential PET-MAD, and partly relaxed in r²SCAN with the channel's inner planes held. The barriers use this stack's line-up, HSE06 edges for the channel, and dielectric-dependent PBE0 edges for the vibrating glass. The channel is two mirrored halves, whose backs are capped with hydrogen and face each other across a gap.", "check_against_measurements": {"summary": "Barriers for holes were compared with 18 photoemission values from three groups, mostly of simple oxides on GaN. A change of insulator within one group's values was 0.63 eV off, against 1.03 eV for predicting no change, but among the metal oxides alone it was hardly better than predicting no change. Barriers for electrons failed the same check (1.6 eV off, no better than no change), and oxynitrides, the interface's own dipole and the other properties are unchecked.", "properties": {"barrier for holes": {"bar": "missed, with an error in a change of 0.63 eV, where 0.5 was allowed and predicting no change gives 1.03", "least_change_taken_as_resolved": "0.65 eV"}}, "failed": {"barrier for electrons": "an error in a change of 1.63 eV, against a bar of 0.50 and 1.60 for predicting no change"}}, "known_limit": "Against 12 measured cases on GaN and SiC, ten of this method's conduction edges were within about 0.8 eV, as often high as low. MgO's was about 3 eV too low, and that of an oxide of Al and Ti 1.5 eV too high. So a change in the barrier for electrons between insulators was no better than predicting none.", "caveats": ["By our own rule, a cell is partly crystallised if its cations' strongest Bragg peak is over half a perfect crystal's. Glassy ones have 0.15 to 0.4 of it, and some lie between.", "The hybrid's gaps of these glasses can miss those of real films by about 2 eV either way. Silica's is 9.9 eV against a measured 8.9 (Afanas'ev and Stesmans, 2000), and MgO's barriers on GaN are 2.3 eV for holes and 0.1 for electrons, against a measured 1.2 and 2.8 (Supardan and colleagues, 2019)."], "against_photoemission": "This very pair wasn't compared. In the check's Al₂O₃ on GaN, the insulator's conduction edge over the channel's valence edge is 0.13 eV above the median of 3 series of measurements (whose values span 0.8 eV), and the barrier for holes is within 0.1 eV of the median of 2 series of measurements (whose values span 0.8 eV). In the check's Al₀.₆₄Ti₀.₃₆O₁.₆₈ on GaN, the insulator's conduction edge over the channel's valence edge is 1.55 eV above one group's measured value, and the barrier for holes is 0.66 eV above one group's measured value. This design may miss by another amount.", "quench_ps": 13.8, "partly_crystallised": false, "strongest_bragg_peak_of_the_cations": 0.205, "barriers_ev": {"electrons": 1.7, "holes": 1.662}, "r2scan_gap_at_one_k_point_ev": 1.33, "largest_force_left_ev_angstrom": 0.148, "structure_from_learned_potential": {"lattice_angstrom": [[9.567, 5.524, 0.0], [-9.567, 5.524, 0.0], [0.0, 0.0, 47.372]], "sites_fractional": [["Ga", 0.0075, 0.5063, 0.5935], ["Ga", 0.1713, 0.8403, 0.5967], ["Ga", 0.0056, 0.0021, 0.5924], ["Ga", 0.1704, 0.3342, 0.5915], ["Ga", 0.3353, 0.6737, 0.59], ["Ga", 0.3379, 0.1721, 0.5937], ["Ga", 0.5011, 0.5139, 0.5954], ["Ga", 0.6745, 0.8414, 0.5913], ["Ga", 0.4992, 0.0016, 0.5893], ["Ga", 0.6664, 0.3363, 0.5921], ["Ga", 0.8337, 0.6685, 0.5946], ["Ga", 0.8398, 0.1791, 0.5897], ["N", 0.1677, 0.674, 0.579], ["N", 0.3342, 0.0049, 0.5793], ["N", 0.1714, 0.1685, 0.5782], ["N", 0.3341, 0.5045, 0.5787], ["N", 0.5058, 0.8386, 0.5773], ["N", 0.5018, 0.3432, 0.5802], ["N", 0.6698, 0.6722, 0.5792], ["N", 0.8408, 0.0099, 0.5791], ["N", 0.6681, 0.1699, 0.5778], ["N", 0.8365, 0.5011, 0.58], ["N", 0.0022, 0.8339, 0.5799], ["N", 0.0071, 0.3413, 0.5782], ["Ga", 0.1661, 0.6681, 0.5379], ["Ga", 0.3317, 0.0001, 0.5379], ["Ga", 0.1674, 0.1666, 0.5375], ["Ga", 0.3341, 0.5003, 0.5376], ["Ga", 0.501, 0.8337, 0.5367], ["Ga", 0.4996, 0.3348, 0.5385], ["Ga", 0.667, 0.6664, 0.5381], ["Ga", 0.8347, 0.001, 0.5375], ["Ga", 0.6667, 0.1673, 0.5368], ["Ga", 0.8341, 0.5006, 0.5383], ["Ga", 0.0005, 0.8328, 0.5386], ["Ga", 0.0018, 0.3354, 0.5371], ["N", 0.0, 0.5, 0.5239], ["N", 0.1667, 0.8333, 0.5239], ["N", 0.0, 0.0, 0.5239], ["N", 0.1667, 0.3333, 0.5239], ["N", 0.3333, 0.6667, 0.5239], ["N", 0.3333, 0.1667, 0.5239], ["N", 0.5, 0.5, 0.5239], ["N", 0.6667, 0.8333, 0.5239], ["N", 0.5, 0.0, 0.5239], ["N", 0.6667, 0.3333, 0.5239], ["N", 0.8333, 0.6667, 0.5239], ["N", 0.8333, 0.1667, 0.5239], ["Ga", 0.0, 0.5, 0.4826], ["Ga", 0.1667, 0.8333, 0.4826], ["Ga", 0.0, 0.0, 0.4826], ["Ga", 0.1667, 0.3333, 0.4826], ["Ga", 0.3333, 0.6667, 0.4826], ["Ga", 0.3333, 0.1667, 0.4826], ["Ga", 0.5, 0.5, 0.4826], ["Ga", 0.6667, 0.8333, 0.4826], ["Ga", 0.5, 0.0, 0.4826], ["Ga", 0.6667, 0.3333, 0.4826], ["Ga", 0.8333, 0.6667, 0.4826], ["Ga", 0.8333, 0.1667, 0.4826], ["N", 0.1667, 0.6667, 0.4691], ["N", 0.3333, 1.0, 0.4691], ["N", 0.1667, 0.1667, 0.4691], ["N", 0.3333, 0.5, 0.4691], ["N", 0.5, 0.8333, 0.4691], ["N", 0.5, 0.3333, 0.4691], ["N", 0.6667, 0.6667, 0.4691], ["N", 0.8333, 1.0, 0.4691], ["N", 0.6667, 0.1667, 0.4691], ["N", 0.8333, 0.5, 0.4691], ["N", 0.0, 0.8333, 0.4691], ["N", 1.0, 0.3333, 0.4691], ["Ga", 0.1667, 0.6667, 0.4278], ["Ga", 0.3333, 1.0, 0.4278], ["Ga", 0.1667, 0.1667, 0.4278], ["Ga", 0.3333, 0.5, 0.4278], ["Ga", 0.5, 0.8333, 0.4278], ["Ga", 0.5, 0.3333, 0.4278], ["Ga", 0.6667, 0.6667, 0.4278], ["Ga", 0.8333, 1.0, 0.4278], ["Ga", 0.6667, 0.1667, 0.4278], ["Ga", 0.8333, 0.5, 0.4278], ["Ga", 0.0, 0.8333, 0.4278], ["Ga", 1.0, 0.3333, 0.4278], ["N", 0.0, 0.5, 0.4143], ["N", 0.1667, 0.8333, 0.4143], ["N", 0.0, 0.0, 0.4143], ["N", 0.1667, 0.3333, 0.4143], ["N", 0.3333, 0.6667, 0.4143], ["N", 0.3333, 0.1667, 0.4143], ["N", 0.5, 0.5, 0.4143], ["N", 0.6667, 0.8333, 0.4143], ["N", 0.5, 0.0, 0.4143], ["N", 0.6667, 0.3333, 0.4143], ["N", 0.8333, 0.6667, 0.4143], ["N", 0.8333, 0.1667, 0.4143], ["Ga", 0.0, 0.5, 0.373], ["Ga", 0.1667, 0.8333, 0.373], ["Ga", 0.0, 0.0, 0.373], ["Ga", 0.1667, 0.3333, 0.373], ["Ga", 0.3333, 0.6667, 0.373], ["Ga", 0.3333, 0.1667, 0.373], ["Ga", 0.5, 0.5, 0.373], ["Ga", 0.6667, 0.8333, 0.373], ["Ga", 0.5, 0.0, 0.373], ["Ga", 0.6667, 0.3333, 0.373], ["Ga", 0.8333, 0.6667, 0.373], ["Ga", 0.8333, 0.1667, 0.373], ["N", 0.1667, 0.6667, 0.3595], ["N", 0.3333, 1.0, 0.3595], ["N", 0.1667, 0.1667, 0.3595], ["N", 0.3333, 0.5, 0.3595], ["N", 0.5, 0.8333, 0.3595], ["N", 0.5, 0.3333, 0.3595], ["N", 0.6667, 0.6667, 0.3595], ["N", 0.8333, 1.0, 0.3595], ["N", 0.6667, 0.1667, 0.3595], ["N", 0.8333, 0.5, 0.3595], ["N", 0.0, 0.8333, 0.3595], ["N", 1.0, 0.3333, 0.3595], ["H", 0.3333, 1.0, 0.3379], ["H", 0.1667, 0.1667, 0.3379], ["H", 0.3333, 0.5, 0.3379], ["H", 0.5, 0.8333, 0.3379], ["H", 0.6667, 0.6667, 0.3379], ["H", 0.6667, 0.1667, 0.3379], ["H", 0.8333, 0.5, 0.3379], ["H", 0.0, 0.8333, 0.3379], ["H", 1.0, 0.3333, 0.3379], ["Ga", 0.0011, 0.4993, 0.9998], ["Ga", 0.1652, 0.8351, 0.003], ["Ga", 0.0015, 0.9988, 0.0025], ["Ga", 0.1681, 0.3278, 0.0011], ["Ga", 0.3336, 0.6664, 0.0006], ["Ga", 0.3333, 0.1667, 0.998], ["Ga", 0.5026, 0.4989, 0.0016], ["Ga", 0.6698, 0.8348, 0.9984], ["Ga", 0.4994, 0.9986, 0.9993], ["Ga", 0.6629, 0.3302, 0.9993], ["Ga", 0.8306, 0.6656, 0.0004], ["Ga", 0.8326, 0.168, 0.0024], ["N", 0.1666, 0.6668, 0.014], ["N", 0.3342, 0.0009, 0.0131], ["N", 0.1682, 0.1637, 0.0142], ["N", 0.334, 0.4999, 0.0135], ["N", 0.5012, 0.8321, 0.0126], ["N", 0.4995, 0.3297, 0.0143], ["N", 0.667, 0.6698, 0.0141], ["N", 0.8342, 0.0008, 0.014], ["N", 0.6648, 0.1664, 0.0139], ["N", 0.8323, 0.4968, 0.0121], ["N", 0.9981, 0.8315, 0.0152], ["N", 0.0015, 0.3341, 0.0137], ["Ga", 0.1667, 0.6664, 0.0552], ["Ga", 0.3344, 0.0014, 0.0545], ["Ga", 0.1678, 0.1665, 0.0551], ["Ga", 0.3338, 0.5003, 0.0549], ["Ga", 0.5008, 0.8334, 0.0543], ["Ga", 0.4999, 0.3323, 0.0548], ["Ga", 0.6669, 0.6677, 0.0548], ["Ga", 0.8329, 0.9994, 0.0551], ["Ga", 0.6659, 0.1669, 0.0549], ["Ga", 0.8329, 0.4992, 0.0543], ["Ga", 0.9994, 0.8328, 0.0557], ["Ga", 0.0005, 0.3338, 0.055], ["N", 0.0, 0.5, 0.0683], ["N", 0.1667, 0.8333, 0.0683], ["N", 0.0, 0.0, 0.0683], ["N", 0.1667, 0.3333, 0.0683], ["N", 0.3333, 0.6667, 0.0683], ["N", 0.3333, 0.1667, 0.0683], ["N", 0.5, 0.5, 0.0683], ["N", 0.6667, 0.8333, 0.0683], ["N", 0.5, 0.0, 0.0683], ["N", 0.6667, 0.3333, 0.0683], ["N", 0.8333, 0.6667, 0.0683], ["N", 0.8333, 0.1667, 0.0683], ["Ga", 0.0, 0.5, 0.1096], ["Ga", 0.1667, 0.8333, 0.1096], ["Ga", 0.0, 0.0, 0.1096], ["Ga", 0.1667, 0.3333, 0.1096], ["Ga", 0.3333, 0.6667, 0.1096], ["Ga", 0.3333, 0.1667, 0.1096], ["Ga", 0.5, 0.5, 0.1096], ["Ga", 0.6667, 0.8333, 0.1096], ["Ga", 0.5, 0.0, 0.1096], ["Ga", 0.6667, 0.3333, 0.1096], ["Ga", 0.8333, 0.6667, 0.1096], ["Ga", 0.8333, 0.1667, 0.1096], ["N", 0.1667, 0.6667, 0.1232], ["N", 0.3333, 1.0, 0.1232], ["N", 0.1667, 0.1667, 0.1232], ["N", 0.3333, 0.5, 0.1232], ["N", 0.5, 0.8333, 0.1232], ["N", 0.5, 0.3333, 0.1232], ["N", 0.6667, 0.6667, 0.1232], ["N", 0.8333, 1.0, 0.1232], ["N", 0.6667, 0.1667, 0.1232], ["N", 0.8333, 0.5, 0.1232], ["N", 0.0, 0.8333, 0.1232], ["N", 1.0, 0.3333, 0.1232], ["Ga", 0.1667, 0.6667, 0.1645], ["Ga", 0.3333, 1.0, 0.1645], ["Ga", 0.1667, 0.1667, 0.1645], ["Ga", 0.3333, 0.5, 0.1645], ["Ga", 0.5, 0.8333, 0.1645], ["Ga", 0.5, 0.3333, 0.1645], ["Ga", 0.6667, 0.6667, 0.1645], ["Ga", 0.8333, 1.0, 0.1645], ["Ga", 0.6667, 0.1667, 0.1645], ["Ga", 0.8333, 0.5, 0.1645], ["Ga", 0.0, 0.8333, 0.1645], ["Ga", 1.0, 0.3333, 0.1645], ["N", 0.0, 0.5, 0.178], ["N", 0.1667, 0.8333, 0.178], ["N", 0.0, 0.0, 0.178], ["N", 0.1667, 0.3333, 0.178], ["N", 0.3333, 0.6667, 0.178], ["N", 0.3333, 0.1667, 0.178], ["N", 0.5, 0.5, 0.178], ["N", 0.6667, 0.8333, 0.178], ["N", 0.5, 0.0, 0.178], ["N", 0.6667, 0.3333, 0.178], ["N", 0.8333, 0.6667, 0.178], ["N", 0.8333, 0.1667, 0.178], ["Ga", 0.0, 0.5, 0.2193], ["Ga", 0.1667, 0.8333, 0.2193], ["Ga", 0.0, 0.0, 0.2193], ["Ga", 0.1667, 0.3333, 0.2193], ["Ga", 0.3333, 0.6667, 0.2193], ["Ga", 0.3333, 0.1667, 0.2193], ["Ga", 0.5, 0.5, 0.2193], ["Ga", 0.6667, 0.8333, 0.2193], ["Ga", 0.5, 0.0, 0.2193], ["Ga", 0.6667, 0.3333, 0.2193], ["Ga", 0.8333, 0.6667, 0.2193], ["Ga", 0.8333, 0.1667, 0.2193], ["N", 0.1667, 0.6667, 0.2328], ["N", 0.3333, 1.0, 0.2328], ["N", 0.1667, 0.1667, 0.2328], ["N", 0.3333, 0.5, 0.2328], ["N", 0.5, 0.8333, 0.2328], ["N", 0.5, 0.3333, 0.2328], ["N", 0.6667, 0.6667, 0.2328], ["N", 0.8333, 1.0, 0.2328], ["N", 0.6667, 0.1667, 0.2328], ["N", 0.8333, 0.5, 0.2328], ["N", 0.0, 0.8333, 0.2328], ["N", 1.0, 0.3333, 0.2328], ["H", 0.3333, 1.0, 0.2543], ["H", 0.1667, 0.1667, 0.2543], ["H", 0.3333, 0.5, 0.2543], ["H", 0.5, 0.8333, 0.2543], ["H", 0.6667, 0.6667, 0.2543], ["H", 0.6667, 0.1667, 0.2543], ["H", 0.8333, 0.5, 0.2543], ["H", 0.0, 0.8333, 0.2543], ["H", 1.0, 0.3333, 0.2543], ["O", 0.7756, 0.4437, 0.731], ["Al", 0.8263, 0.3733, 0.8737], ["Ca", 0.2522, 0.5162, 0.6535], ["O", 0.1703, 0.9426, 0.7121], ["O", 0.0129, 0.7351, 0.8546], ["Ca", 0.0477, 0.328, 0.8377], ["O", 0.1444, 0.5414, 0.7462], ["Ca", 0.6753, 0.9591, 0.8191], ["Ca", 0.3573, 0.5287, 0.8749], ["O", 0.6852, 0.7908, 0.7925], ["O", 0.8318, 0.1803, 0.8055], ["O", 0.4825, 0.3858, 0.9131], ["O", 0.672, 0.1106, 0.911], ["O", 0.4939, 0.5339, 0.634], ["O", 0.4185, 0.957, 0.8892], ["O", 0.0559, 0.2202, 0.7335], ["Ca", 0.4904, 0.507, 0.7293], ["Al", 0.9917, 0.8334, 0.9483], ["O", 0.9183, 0.0819, 0.9167], ["Al", 0.1724, 0.1672, 0.6441], ["O", 0.9898, 0.9862, 0.9627], ["Al", 0.5448, 0.7523, 0.7641], ["Al", 0.6517, 0.9467, 0.6951], ["O", 0.8322, 0.2195, 0.6298], ["Ca", 0.0632, 0.7193, 0.7298], ["O", 0.174, 0.5565, 0.8606], ["O", 0.5127, 0.9947, 0.6296], ["Al", 0.7751, 0.5204, 0.6981], ["O", 0.497, 0.8272, 0.6773], ["Al", 0.5927, 0.436, 0.8833], ["O", 0.3408, 0.9306, 0.8201], ["O", 0.9051, 0.2704, 0.8776], ["O", 0.007, 0.3213, 0.679], ["O", 0.6529, 0.3133, 0.8853], ["Al", 0.7534, 0.4878, 0.765], ["Al", 0.6635, 0.1531, 0.947], ["O", 0.1897, 0.6859, 0.6943], ["O", 0.406, 0.5848, 0.7764], ["Al", 0.7464, 0.2757, 0.812], ["O", 0.5574, 0.2101, 0.8003], ["O", 0.6862, 0.1029, 0.6746], ["O", 0.3012, 0.9004, 0.7576], ["Al", 0.6295, 0.7873, 0.8732], ["O", 0.0418, 0.5159, 0.9603], ["O", 0.9797, 0.8084, 0.9128], ["O", 0.2122, 0.2803, 0.8649], ["Al", 0.3452, 0.27, 0.8467], ["O", 0.0308, 0.5063, 0.633], ["O", 0.8373, 0.4083, 0.838], ["Al", 0.6554, 0.1518, 0.6412], ["O", 0.4555, 0.0547, 0.7179], ["O", 0.8135, 0.151, 0.9631], ["Ca", 0.6644, 0.6571, 0.933], ["O", 0.8218, 0.655, 0.6327], ["Al", 0.3055, 0.0342, 0.735], ["O", 0.6758, 0.865, 0.6304], ["Al", 0.9198, 0.6826, 0.886], ["O", 0.9611, 0.9453, 0.761], ["O", 0.7328, 0.6107, 0.887], ["Al", 0.1769, 0.4749, 0.9488], ["O", 0.5335, 0.4906, 0.9645], ["Ca", 0.5125, 0.3657, 0.6526], ["Ca", 0.9762, 0.6145, 0.8143], ["Al", 0.4522, 0.2696, 0.783], ["O", 0.8239, 0.4039, 0.7844], ["O", 0.1276, 0.3711, 0.7924], ["O", 0.632, 0.2872, 0.6301], ["Al", 0.8064, 0.7907, 0.7672], ["Ca", 0.6845, 0.2227, 0.7113], ["O", 0.5163, 0.0049, 0.9609], ["Al", 0.2626, 0.6152, 0.7171], ["O", 0.5764, 0.4386, 0.7722], ["O", 0.1389, 0.8233, 0.9632], ["O", 0.3421, 0.1903, 0.96], ["O", 0.3356, 0.2603, 0.8094], ["Al", 0.4759, 0.9286, 0.7406], ["O", 0.2798, 0.4719, 0.7032], ["Al", 0.1582, 0.6914, 0.9479], ["Ca", 0.9838, 0.9742, 0.7129], ["Ca", 0.1303, 0.1651, 0.7733], ["O", 0.9347, 0.5239, 0.8942], ["O", 0.0209, 0.0213, 0.631], ["O", 0.6611, 0.7207, 0.7424], ["Ca", 0.0046, 0.6788, 0.6562], ["O", 0.6387, 0.297, 0.9587], ["Ca", 0.5426, 0.5724, 0.812], ["Al", 0.5117, 0.8383, 0.6406], ["O", 0.3364, 0.1801, 0.755], ["Al", 0.3304, 0.839, 0.7899], ["O", 0.815, 0.4144, 0.6761], ["O", 0.3021, 0.6584, 0.9605], ["Al", 0.8129, 0.1037, 0.8921], ["O", 0.4059, 0.1554, 0.8575], ["O", 0.1672, 0.3144, 0.6302], ["O", 0.9006, 0.6957, 0.6975], ["Al", 0.1035, 0.5383, 0.8939], ["O", 0.4232, 0.7476, 0.7332], ["O", 0.5374, 0.7169, 0.9037], ["Ca", 0.1613, 0.2246, 0.9143], ["O", 0.6987, 0.8595, 0.9593], ["O", 0.3275, 0.1771, 0.6334], ["Al", 0.4644, 0.098, 0.8286], ["Al", 0.9194, 0.3697, 0.6553], ["O", 0.5055, 0.8853, 0.7789], ["O", 0.6057, 0.4904, 0.6922], ["Al", 0.2275, 0.5405, 0.7786], ["Al", 0.1227, 0.2987, 0.701], ["O", 0.7892, 0.9185, 0.6879], ["Ca", 0.9475, 0.3091, 0.7625], ["O", 0.6173, 0.1181, 0.8452], ["O", 0.198, 0.701, 0.9126], ["O", 0.1682, 0.3293, 0.9628], ["Ca", 0.3124, 0.9061, 0.6742], ["O", 0.5266, 0.7121, 0.8446], ["O", 0.8456, 0.6886, 0.9626], ["O", 0.1718, 0.4448, 0.9129], ["O", 0.6549, 0.0104, 0.7296], ["O", 0.7486, 0.9611, 0.8688], ["Al", 0.4944, 0.3331, 0.9474], ["Al", 0.8519, 0.0179, 0.9499], ["Ca", 0.2424, 0.809, 0.8617], ["Ca", 0.458, 0.8504, 0.9239], ["O", 0.2047, 0.6674, 0.7977], ["O", 0.8584, 0.6636, 0.7751], ["O", 0.357, 0.7035, 0.6281], ["O", 0.1837, 0.8479, 0.6349], ["Ca", 0.8871, 0.0783, 0.655], ["Al", 0.5453, 0.1238, 0.8799], ["O", 0.1412, 0.1731, 0.6806], ["Ca", 0.6996, 0.7083, 0.6611], ["O", 0.4949, 0.4371, 0.8541]]}, "structure_after_r2scan": {"lattice_angstrom": [[9.567, 5.524, 0.0], [-9.567, 5.524, 0.0], [0.0, 0.0, 47.372]], "sites_fractional": [["Ga", 0.006, 0.5032, 0.594], ["Ga", 0.1712, 0.8382, 0.5969], ["Ga", 0.0048, 0.0008, 0.5915], ["Ga", 0.1713, 0.3331, 0.5916], ["Ga", 0.3353, 0.6715, 0.5905], ["Ga", 0.3368, 0.1695, 0.5927], ["Ga", 0.5021, 0.5126, 0.5939], ["Ga", 0.6745, 0.84, 0.5908], ["Ga", 0.4999, 0.0005, 0.5899], ["Ga", 0.6664, 0.3334, 0.5926], ["Ga", 0.835, 0.668, 0.5944], ["Ga", 0.8392, 0.1766, 0.5907], ["N", 0.167, 0.6711, 0.5795], ["N", 0.3347, 0.0023, 0.5793], ["N", 0.1713, 0.1678, 0.5777], ["N", 0.3337, 0.5034, 0.5783], ["N", 0.505, 0.8372, 0.5775], ["N", 0.5027, 0.3407, 0.58], ["N", 0.6719, 0.6723, 0.5786], ["N", 0.84, 0.009, 0.5788], ["N", 0.6685, 0.1681, 0.5782], ["N", 0.8361, 0.4991, 0.5803], ["N", 0.0035, 0.8332, 0.5797], ["N", 0.0062, 0.3389, 0.5787], ["Ga", 0.1659, 0.6677, 0.5383], ["Ga", 0.3319, 0.9996, 0.538], ["Ga", 0.1674, 0.1668, 0.5373], ["Ga", 0.3337, 0.5002, 0.5376], ["Ga", 0.5007, 0.8336, 0.5368], ["Ga", 0.5001, 0.3346, 0.5384], ["Ga", 0.6676, 0.6668, 0.5378], ["Ga", 0.8346, 0.0013, 0.5374], ["Ga", 0.6668, 0.1671, 0.5371], ["Ga", 0.8341, 0.5003, 0.5386], ["Ga", 0.0008, 0.8326, 0.5386], ["Ga", 0.0016, 0.3351, 0.5376], ["N", 0.0, 0.5, 0.5239], ["N", 0.1667, 0.8333, 0.5239], ["N", 0.0, 0.0, 0.5239], ["N", 0.1667, 0.3333, 0.5239], ["N", 0.3333, 0.6667, 0.5239], ["N", 0.3333, 0.1667, 0.5239], ["N", 0.5, 0.5, 0.5239], ["N", 0.6667, 0.8333, 0.5239], ["N", 0.5, 0.0, 0.5239], ["N", 0.6667, 0.3333, 0.5239], ["N", 0.8333, 0.6667, 0.5239], ["N", 0.8333, 0.1667, 0.5239], ["Ga", 0.0, 0.5, 0.4826], ["Ga", 0.1667, 0.8333, 0.4826], ["Ga", 0.0, 0.0, 0.4826], ["Ga", 0.1667, 0.3333, 0.4826], ["Ga", 0.3333, 0.6667, 0.4826], ["Ga", 0.3333, 0.1667, 0.4826], ["Ga", 0.5, 0.5, 0.4826], ["Ga", 0.6667, 0.8333, 0.4826], ["Ga", 0.5, 0.0, 0.4826], ["Ga", 0.6667, 0.3333, 0.4826], ["Ga", 0.8333, 0.6667, 0.4826], ["Ga", 0.8333, 0.1667, 0.4826], ["N", 0.1667, 0.6667, 0.4691], ["N", 0.3333, 1.0, 0.4691], ["N", 0.1667, 0.1667, 0.4691], ["N", 0.3333, 0.5, 0.4691], ["N", 0.5, 0.8333, 0.4691], ["N", 0.5, 0.3333, 0.4691], ["N", 0.6667, 0.6667, 0.4691], ["N", 0.8333, 1.0, 0.4691], ["N", 0.6667, 0.1667, 0.4691], ["N", 0.8333, 0.5, 0.4691], ["N", 0.0, 0.8333, 0.4691], ["N", 1.0, 0.3333, 0.4691], ["Ga", 0.1667, 0.6667, 0.4278], ["Ga", 0.3333, 1.0, 0.4278], ["Ga", 0.1667, 0.1667, 0.4278], ["Ga", 0.3333, 0.5, 0.4278], ["Ga", 0.5, 0.8333, 0.4278], ["Ga", 0.5, 0.3333, 0.4278], ["Ga", 0.6667, 0.6667, 0.4278], ["Ga", 0.8333, 1.0, 0.4278], ["Ga", 0.6667, 0.1667, 0.4278], ["Ga", 0.8333, 0.5, 0.4278], ["Ga", 0.0, 0.8333, 0.4278], ["Ga", 1.0, 0.3333, 0.4278], ["N", 0.0, 0.5, 0.4143], ["N", 0.1667, 0.8333, 0.4143], ["N", 0.0, 0.0, 0.4143], ["N", 0.1667, 0.3333, 0.4143], ["N", 0.3333, 0.6667, 0.4143], ["N", 0.3333, 0.1667, 0.4143], ["N", 0.5, 0.5, 0.4143], ["N", 0.6667, 0.8333, 0.4143], ["N", 0.5, 0.0, 0.4143], ["N", 0.6667, 0.3333, 0.4143], ["N", 0.8333, 0.6667, 0.4143], ["N", 0.8333, 0.1667, 0.4143], ["Ga", 0.0, 0.5, 0.373], ["Ga", 0.1667, 0.8333, 0.373], ["Ga", 0.0, 0.0, 0.373], ["Ga", 0.1667, 0.3333, 0.373], ["Ga", 0.3333, 0.6667, 0.373], ["Ga", 0.3333, 0.1667, 0.373], ["Ga", 0.5, 0.5, 0.373], ["Ga", 0.6667, 0.8333, 0.373], ["Ga", 0.5, 0.0, 0.373], ["Ga", 0.6667, 0.3333, 0.373], ["Ga", 0.8333, 0.6667, 0.373], ["Ga", 0.8333, 0.1667, 0.373], ["N", 0.1667, 0.6667, 0.3595], ["N", 0.3333, 1.0, 0.3595], ["N", 0.1667, 0.1667, 0.3595], ["N", 0.3333, 0.5, 0.3595], ["N", 0.5, 0.8333, 0.3595], ["N", 0.5, 0.3333, 0.3595], ["N", 0.6667, 0.6667, 0.3595], ["N", 0.8333, 1.0, 0.3595], ["N", 0.6667, 0.1667, 0.3595], ["N", 0.8333, 0.5, 0.3595], ["N", 0.0, 0.8333, 0.3595], ["N", 1.0, 0.3333, 0.3595], ["H", 0.3333, 1.0, 0.3379], ["H", 0.1667, 0.1667, 0.3379], ["H", 0.3333, 0.5, 0.3379], ["H", 0.5, 0.8333, 0.3379], ["H", 0.6667, 0.6667, 0.3379], ["H", 0.6667, 0.1667, 0.3379], ["H", 0.8333, 0.5, 0.3379], ["H", 0.0, 0.8333, 0.3379], ["H", 1.0, 0.3333, 0.3379], ["Ga", 0.9974, 0.4971, 0.9991], ["Ga", 0.1619, 0.8322, 0.0017], ["Ga", 0.9986, 0.9961, 0.0016], ["Ga", 0.1652, 0.326, 1.0], ["Ga", 0.3287, 0.663, 0.9993], ["Ga", 0.3297, 0.1629, 0.9984], ["Ga", 0.4989, 0.4944, 0.002], ["Ga", 0.6653, 0.8315, 0.9981], ["Ga", 0.4961, 0.9947, 0.9997], ["Ga", 0.6599, 0.3259, 0.9992], ["Ga", 0.827, 0.6627, 0.9997], ["Ga", 0.8303, 0.1654, 0.002], ["N", 0.1635, 0.6645, 0.0133], ["N", 0.3304, 0.9967, 0.013], ["N", 0.1644, 0.1619, 0.0138], ["N", 0.3304, 0.4977, 0.0129], ["N", 0.4966, 0.827, 0.0125], ["N", 0.4973, 0.3259, 0.0146], ["N", 0.6641, 0.667, 0.0137], ["N", 0.8314, 0.9977, 0.0135], ["N", 0.6628, 0.1632, 0.014], ["N", 0.8292, 0.4945, 0.0118], ["N", 0.9955, 0.8291, 0.0145], ["N", 0.999, 0.3324, 0.0132], ["Ga", 0.1665, 0.6663, 0.0548], ["Ga", 0.3335, 0.0005, 0.0545], ["Ga", 0.1671, 0.1664, 0.0549], ["Ga", 0.333, 0.5001, 0.0546], ["Ga", 0.4999, 0.8323, 0.0542], ["Ga", 0.4998, 0.3317, 0.0551], ["Ga", 0.6667, 0.6676, 0.0547], ["Ga", 0.8327, 0.9992, 0.0549], ["Ga", 0.6658, 0.1667, 0.055], ["Ga", 0.8325, 0.499, 0.0541], ["Ga", 0.9992, 0.8327, 0.0553], ["Ga", 0.0002, 0.3337, 0.0547], ["N", 0.0, 0.5, 0.0683], ["N", 0.1667, 0.8333, 0.0683], ["N", 0.0, 0.0, 0.0683], ["N", 0.1667, 0.3333, 0.0683], ["N", 0.3333, 0.6667, 0.0683], ["N", 0.3333, 0.1667, 0.0683], ["N", 0.5, 0.5, 0.0683], ["N", 0.6667, 0.8333, 0.0683], ["N", 0.5, 0.0, 0.0683], ["N", 0.6667, 0.3333, 0.0683], ["N", 0.8333, 0.6667, 0.0683], ["N", 0.8333, 0.1667, 0.0683], ["Ga", 0.0, 0.5, 0.1096], ["Ga", 0.1667, 0.8333, 0.1096], ["Ga", 0.0, 0.0, 0.1096], ["Ga", 0.1667, 0.3333, 0.1096], ["Ga", 0.3333, 0.6667, 0.1096], ["Ga", 0.3333, 0.1667, 0.1096], ["Ga", 0.5, 0.5, 0.1096], ["Ga", 0.6667, 0.8333, 0.1096], ["Ga", 0.5, 0.0, 0.1096], ["Ga", 0.6667, 0.3333, 0.1096], ["Ga", 0.8333, 0.6667, 0.1096], ["Ga", 0.8333, 0.1667, 0.1096], ["N", 0.1667, 0.6667, 0.1232], ["N", 0.3333, 1.0, 0.1232], ["N", 0.1667, 0.1667, 0.1232], ["N", 0.3333, 0.5, 0.1232], ["N", 0.5, 0.8333, 0.1232], ["N", 0.5, 0.3333, 0.1232], ["N", 0.6667, 0.6667, 0.1232], ["N", 0.8333, 1.0, 0.1232], ["N", 0.6667, 0.1667, 0.1232], ["N", 0.8333, 0.5, 0.1232], ["N", 0.0, 0.8333, 0.1232], ["N", 1.0, 0.3333, 0.1232], ["Ga", 0.1667, 0.6667, 0.1645], ["Ga", 0.3333, 1.0, 0.1645], ["Ga", 0.1667, 0.1667, 0.1645], ["Ga", 0.3333, 0.5, 0.1645], ["Ga", 0.5, 0.8333, 0.1645], ["Ga", 0.5, 0.3333, 0.1645], ["Ga", 0.6667, 0.6667, 0.1645], ["Ga", 0.8333, 1.0, 0.1645], ["Ga", 0.6667, 0.1667, 0.1645], ["Ga", 0.8333, 0.5, 0.1645], ["Ga", 0.0, 0.8333, 0.1645], ["Ga", 1.0, 0.3333, 0.1645], ["N", 0.0, 0.5, 0.178], ["N", 0.1667, 0.8333, 0.178], ["N", 0.0, 0.0, 0.178], ["N", 0.1667, 0.3333, 0.178], ["N", 0.3333, 0.6667, 0.178], ["N", 0.3333, 0.1667, 0.178], ["N", 0.5, 0.5, 0.178], ["N", 0.6667, 0.8333, 0.178], ["N", 0.5, 0.0, 0.178], ["N", 0.6667, 0.3333, 0.178], ["N", 0.8333, 0.6667, 0.178], ["N", 0.8333, 0.1667, 0.178], ["Ga", 0.0, 0.5, 0.2193], ["Ga", 0.1667, 0.8333, 0.2193], ["Ga", 0.0, 0.0, 0.2193], ["Ga", 0.1667, 0.3333, 0.2193], ["Ga", 0.3333, 0.6667, 0.2193], ["Ga", 0.3333, 0.1667, 0.2193], ["Ga", 0.5, 0.5, 0.2193], ["Ga", 0.6667, 0.8333, 0.2193], ["Ga", 0.5, 0.0, 0.2193], ["Ga", 0.6667, 0.3333, 0.2193], ["Ga", 0.8333, 0.6667, 0.2193], ["Ga", 0.8333, 0.1667, 0.2193], ["N", 0.1667, 0.6667, 0.2328], ["N", 0.3333, 1.0, 0.2328], ["N", 0.1667, 0.1667, 0.2328], ["N", 0.3333, 0.5, 0.2328], ["N", 0.5, 0.8333, 0.2328], ["N", 0.5, 0.3333, 0.2328], ["N", 0.6667, 0.6667, 0.2328], ["N", 0.8333, 1.0, 0.2328], ["N", 0.6667, 0.1667, 0.2328], ["N", 0.8333, 0.5, 0.2328], ["N", 0.0, 0.8333, 0.2328], ["N", 1.0, 0.3333, 0.2328], ["H", 0.3333, 1.0, 0.2543], ["H", 0.1667, 0.1667, 0.2543], ["H", 0.3333, 0.5, 0.2543], ["H", 0.5, 0.8333, 0.2543], ["H", 0.6667, 0.6667, 0.2543], ["H", 0.6667, 0.1667, 0.2543], ["H", 0.8333, 0.5, 0.2543], ["H", 0.0, 0.8333, 0.2543], ["H", 1.0, 0.3333, 0.2543], ["O", 0.7018, 0.4241, 0.7298], ["Al", 0.8039, 0.3452, 0.8681], ["Ca", 0.2431, 0.5141, 0.655], ["O", 0.1751, 0.9215, 0.7135], ["O", 0.9965, 0.7299, 0.8547], ["Ca", 0.0236, 0.2857, 0.8353], ["O", 0.1506, 0.5266, 0.7436], ["Ca", 0.652, 0.9093, 0.8232], ["Ca", 0.332, 0.5165, 0.8707], ["O", 0.6777, 0.7552, 0.7939], ["O", 0.8029, 0.134, 0.8079], ["O", 0.4863, 0.3773, 0.9142], ["O", 0.6611, 0.0899, 0.9114], ["O", 0.5004, 0.5355, 0.6318], ["O", 0.3894, 0.9731, 0.9029], ["O", 0.057, 0.1897, 0.7325], ["Ca", 0.5024, 0.4753, 0.7285], ["Al", 0.9819, 0.8252, 0.947], ["O", 0.9071, 0.0705, 0.9159], ["Al", 0.1718, 0.1626, 0.6433], ["O", 0.9817, 0.9782, 0.9616], ["Al", 0.5385, 0.716, 0.7649], ["Al", 0.6556, 0.943, 0.6968], ["O", 0.8312, 0.2129, 0.6312], ["Ca", 0.0739, 0.694, 0.7305], ["O", 0.1284, 0.513, 0.8562], ["O", 0.5161, 0.9934, 0.6303], ["Al", 0.7665, 0.5151, 0.6977], ["O", 0.5041, 0.8268, 0.6776], ["Al", 0.5763, 0.4183, 0.8828], ["O", 0.3134, 0.8854, 0.8224], ["O", 0.8718, 0.2343, 0.8734], ["O", 0.0133, 0.3152, 0.6796], ["O", 0.6342, 0.2932, 0.8816], ["Al", 0.7417, 0.4563, 0.7654], ["Al", 0.6555, 0.1403, 0.9473], ["O", 0.2033, 0.6673, 0.6928], ["O", 0.3935, 0.5467, 0.7753], ["Al", 0.731, 0.2429, 0.8062], ["O", 0.5388, 0.1637, 0.804], ["O", 0.688, 0.1018, 0.6771], ["O", 0.3045, 0.8758, 0.7596], ["Al", 0.6285, 0.7358, 0.875], ["O", 0.0306, 0.5118, 0.9591], ["O", 0.9727, 0.7935, 0.9113], ["O", 0.1897, 0.2539, 0.8645], ["Al", 0.3213, 0.2383, 0.8468], ["O", 0.0246, 0.4984, 0.6338], ["O", 0.814, 0.3791, 0.8317], ["Al", 0.6559, 0.1496, 0.6434], ["O", 0.4596, 0.0297, 0.7198], ["O", 0.8092, 0.1445, 0.9626], ["Ca", 0.6419, 0.6392, 0.9344], ["O", 0.8281, 0.6588, 0.6324], ["Al", 0.3096, 0.0085, 0.7368], ["O", 0.6772, 0.8646, 0.6298], ["Al", 0.8968, 0.6654, 0.8845], ["O", 0.9503, 0.9214, 0.7626], ["O", 0.7091, 0.6094, 0.8838], ["Al", 0.1609, 0.4672, 0.9468], ["O", 0.5226, 0.476, 0.9651], ["Ca", 0.5058, 0.3627, 0.651], ["Ca", 0.0072, 0.6029, 0.8197], ["Al", 0.4454, 0.2374, 0.7864], ["O", 0.7858, 0.3249, 0.7727], ["O", 0.1021, 0.3265, 0.7896], ["O", 0.6342, 0.285, 0.6309], ["Al", 0.8038, 0.7575, 0.7691], ["Ca", 0.6827, 0.217, 0.7156], ["O", 0.513, 0.9927, 0.9617], ["Al", 0.2768, 0.5999, 0.7168], ["O", 0.5765, 0.408, 0.7801], ["O", 0.1295, 0.8165, 0.9618], ["O", 0.3343, 0.179, 0.9605], ["O", 0.3175, 0.2298, 0.8096], ["Al", 0.4837, 0.9091, 0.7436], ["O", 0.2878, 0.4529, 0.703], ["Al", 0.1471, 0.6857, 0.9454], ["Ca", 0.9807, 0.9444, 0.7135], ["Ca", 0.1372, 0.1399, 0.7726], ["O", 0.9047, 0.5012, 0.889], ["O", 0.0185, 0.0208, 0.6298], ["O", 0.6594, 0.6863, 0.7442], ["Ca", 0.0036, 0.6741, 0.6568], ["O", 0.6324, 0.2854, 0.9587], ["Ca", 0.5298, 0.5382, 0.8121], ["Al", 0.5142, 0.8358, 0.641], ["O", 0.3443, 0.1579, 0.7561], ["Al", 0.3236, 0.8036, 0.7918], ["O", 0.8159, 0.4057, 0.6791], ["O", 0.2905, 0.6524, 0.9583], ["Al", 0.7928, 0.0727, 0.8903], ["O", 0.3622, 0.1087, 0.8571], ["O", 0.1727, 0.3148, 0.6302], ["O", 0.909, 0.6824, 0.7002], ["Al", 0.0798, 0.5263, 0.8901], ["O", 0.4372, 0.7334, 0.7332], ["O", 0.5136, 0.6858, 0.9037], ["Ca", 0.142, 0.2181, 0.913], ["O", 0.6895, 0.8512, 0.9586], ["O", 0.3252, 0.1713, 0.6319], ["Al", 0.4424, 0.0501, 0.8321], ["Al", 0.9192, 0.3626, 0.6573], ["O", 0.501, 0.8517, 0.7811], ["O", 0.61, 0.5035, 0.6868], ["Al", 0.2099, 0.4979, 0.7762], ["Al", 0.1258, 0.2831, 0.7012], ["O", 0.7894, 0.9099, 0.6887], ["Ca", 0.8992, 0.1956, 0.7628], ["O", 0.5715, 0.0484, 0.8532], ["O", 0.1715, 0.6871, 0.9094], ["O", 0.1605, 0.3267, 0.9614], ["Ca", 0.315, 0.8903, 0.6752], ["O", 0.5227, 0.6799, 0.8456], ["O", 0.836, 0.6818, 0.9616], ["O", 0.1472, 0.4345, 0.9108], ["O", 0.6674, 0.004, 0.7327], ["O", 0.7378, 0.9163, 0.8717], ["Al", 0.4873, 0.3191, 0.9482], ["Al", 0.8435, 0.0097, 0.9492], ["Ca", 0.2078, 0.8741, 0.8736], ["Ca", 0.4559, 0.8377, 0.9245], ["O", 0.1997, 0.6289, 0.7963], ["O", 0.8616, 0.6292, 0.7755], ["O", 0.3592, 0.7, 0.6286], ["O", 0.1839, 0.8411, 0.6351], ["Ca", 0.8897, 0.0728, 0.6566], ["Al", 0.5316, 0.1015, 0.8854], ["O", 0.1385, 0.1582, 0.6796], ["Ca", 0.6919, 0.7028, 0.6594], ["O", 0.4702, 0.4041, 0.8545]]}, "definitions": "The barrier for holes is the channel's valence edge less the insulator's, and that for electrons is the insulator's conduction edge less the channel's. By our own rule, the glass's valence edge passes over one filled level for every 20 anions, which in oxides usually puts it 0.2 to 0.7 eV under the highest, and with nitrogen can put it further. Its conduction edge passes over up to as many empty levels that are spread over fewer than ten atoms.", "run_times": ["r²SCAN and HSE06 on the channel's crystal (4 atoms): 11 s on 16 vCPUs (Intel Xeon).", "melt, quench and vibrations of the glass with PET-MAD, 6 runs (115 atoms): 2,714 to 8,484 s each on 4 vCPUs (AMD EPYC).", "r²SCAN relaxation of the glass in the DFT code, 6 runs (115 atoms): 103 to 380 s each on 16 vCPUs (AMD EPYC, Intel Xeon).", "levels of the glass in the DFT code, once with HSE06 and twice with dielectric-dependent PBE0, 6 runs (115 atoms): 197 to 491 s each on 16 vCPUs (AMD EPYC, Intel Xeon).", "melt and quench of the insulator on the channel with PET-MAD, 10 runs (299 atoms): 815 to 3,025 s each on 16 vCPUs (AMD EPYC, Intel Xeon).", "r²SCAN relaxation of the stack in the DFT code, 10 runs (389 atoms): 316 to 1,166 s each on 16 vCPUs (AMD EPYC, Intel Xeon)."]}